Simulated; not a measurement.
{"formula": "Sr2CoPdIn4", "space_group": "Amm2", "property": "Bader charges", "method": {"name": "r²SCAN, with Bader's analysis of the density", "program": "our DFT code", "known_error": "In our tests on over 100 crystals, our DFT code's and VASP's mean charges of an element differed by 0.01 e in the median, and by about 0.3 e at most, in perchlorates, where our DFT code's match a calculation with all the electrons."}, "notes": ["Sites are numbered by element in the order of the structure's list, and are given only where an element's atoms differ by 0.05 e or more.", "A Bader charge is not an oxidation state: in a salt it's usually smaller, and in an alloy it also counts how the atoms share the space.", "Our own script averages the atoms' charges, and gives any maximum of the density on a bond between two like atoms of a non-metal or metalloid to those atoms.", "Electrons between the atoms, as in an electride, count as an atom's unless the density has a maximum there.", "The remaining notes are on the crystal's structure and ground state.", "r²SCAN puts the magnetic metals Cr, Fe and Co too low in energy beside many of their compounds, so one that has been made can seem unstable, most of all where that element is among its competing phases.", "r²SCAN can give a metal moments that are too large, or that the real one lacks, and can choose the wrong order."], "caution": "The crystal's structure or ground state is in some doubt; see the notes after the results.", "structure": {"cell": {"a": 7.901, "b": 4.432, "c": 11.304}, "sites": [["Sr", "2a", 0, 0, 0], ["Sr", "2b", 0.5, 0, 0.1124], ["Co", "2a", 0, 0, 0.28], ["Pd", "2b", 0.5, 0, 0.8358], ["In", "4c", 0.1919, 0, 0.7141], ["In", "4c", 0.3015, 0, 0.3975]], "relaxed_in": "r²SCAN", "starting_structure": "a calculated one from the Open Quantum Materials Database"}, "values": {"mean_charges_e": {"Sr": 1.35, "Co": -0.52, "Pd": -1.06, "In": -0.28}, "charges_of_unlike_sites_e": {"In1": -0.34, "In2": -0.21}, "mean_basin_volumes_Å3": {"Sr": 20.2, "Co": 19.6, "Pd": 24.6, "In": 28.3}}, "ground_state": {"method": "r²SCAN", "program": "our DFT code", "energy_above_hull_meV_per_atom": 128, "magnetic_order": "antiferromagnetic", "kind_of_order_is_decided_in_this_method": false}, "notes_on_the_results": {"notes": ["The remaining notes are on the crystal's structure and ground state.", "The magnetic order is undecided, since the lowest states are too close to rank with confidence."]}, "run_times": {"this_property": ["Our DFT code, r²SCAN single point with Bader charges (32 atoms, 144 k-points, spin-polarised): 7.5 min on 16 vCPUs (Intel Xeon)."]}}